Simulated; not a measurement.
{"formula": "UV2Al20", "space_group": "Fd-3m", "property": "Bader charges", "method": {"name": "r²SCAN, with Bader's analysis of the density", "program": "our DFT code", "known_error": "In our tests on over 100 crystals, our DFT code's and VASP's mean charges of an element differed by 0.01 e in the median, and by about 0.3 e at most, in perchlorates, where our DFT code's match a calculation with all the electrons."}, "notes": ["Sites are numbered by element in the order of the structure's list, and are given only where an element's atoms differ by 0.05 e or more.", "A Bader charge is not an oxidation state: in a salt it's usually smaller, and in an alloy it also counts how the atoms share the space.", "Our own script averages the atoms' charges, and gives any maximum of the density on a bond between two like atoms of a non-metal or metalloid to those atoms.", "Electrons between the atoms, as in an electride, count as an atom's unless the density has a maximum there.", "The values leave out spin–orbit coupling.", "The remaining notes are on the crystal's structure and ground state.", "A partly filled 5f shell has several states in r²SCAN, and a calculation can end in one that is up to 0.1 eV per atom above the lowest, with another gap and another ranking of the magnetic orders. In our tests, r²SCAN's volumes for metals with moments on uranium ran from 4% too small to 7% too large.", "DFT can miss strong correlation in the 5f bands of uranium, so the real states at the Fermi level may be quite different.", "r²SCAN can give a metal moments that are too large, or that the real one lacks, and can choose the wrong order."], "caution": "The crystal's structure or ground state is in some doubt; see the notes after the results.", "structure": {"origin_choice": 2, "cell": {"a": 14.365}, "sites": [["U", "8a", 0.125, 0.125, 0.125], ["V", "16d", 0.5, 0.5, 0.5], ["Al", "16c", 0, 0, 0], ["Al", "48f", 0.4877, 0.125, 0.125], ["Al", "96g", 0.0593, 0.0593, 0.3249]], "relaxed_in": "r²SCAN", "starting_structure": "a calculated one from the Materials Project"}, "values": {"mean_charges_e": {"U": 0.91, "V": -0.46, "Al": 0.0}, "charges_of_unlike_sites_e": {"Al1": 0.12, "Al2": -0.09, "Al3": 0.02}, "mean_basin_volumes_Å3": {"U": 22.4, "V": 15.2, "Al": 15.9}}, "ground_state": {"method": "r²SCAN", "program": "our DFT code", "energy_above_hull_meV_per_atom": 0, "magnetic_order": "antiferromagnetic"}, "notes_on_the_results": {"notes": ["The remaining notes are on the crystal's structure and ground state.", "The ground state's moments on uranium are the spins alone, without the orbital moments that spin–orbit coupling brings. The real moments on uranium, and their order, may be quite different, and in many such metals they vanish."]}, "run_times": {"this_property": ["Our DFT code, r²SCAN single point with Bader charges (46 atoms, 5×5×5 k-mesh, spin-polarised): 2.4 min on 16 vCPUs (AMD EPYC)."]}}